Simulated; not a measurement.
{"formula": "K2Nb3O5Cl7", "space_group": "C2/c", "property": "phonon spectrum", "method": {"name": "harmonic phonons by finite displacements in r²SCAN", "program": "The DFT code for the forces and phonopy 4.13 for the interpolation, with our own scripts for the force constants and sums", "known_error": "In our tests of r²SCAN on insulators without moments, the highest optical frequency at Γ, without any longitudinal shift, was typically 1.3% from the measured one (91 crystals) and the entropy at 298 K 1.2% (62), with nine in ten within about 6 and 4%, but one soft polar mode was 30% too low."}, "notes": ["The force constants are from frozen waves at 6 distinct wavevectors, on a superlattice that is at least 17 Å across.", "The LO–TO splitting is from Born charges and ε∞ found by perturbation theory with r²SCAN.", "The sums over the modes are given whether or not the crystal survives to each temperature, and leave out anharmonicity and thermal expansion.", "An instability between the calculated wavevectors could be missed, as could a weak one to a uniform strain.", "The Debye temperature is that of a Debye spectrum with the same mean frequency, and can lie far from the usual one, which rests on the sound waves.", "Wavevectors q are in the reciprocal axes of the conventional cell.", "The remaining notes are on the crystal's structure and ground state.", "The gap in r²SCAN is typically 20 to 30% too narrow, by our tests."], "caution": "Some of these results are doubtful; see the notes after them.", "structure": {"cell": {"a": 16.934, "b": 8.829, "c": 11.14, "beta": 112.94}, "sites": [["K", "8f", 0.2004, 0.0387, 0.3569], ["Nb", "4e", 0, 0.4626, 0.25], ["Nb", "8f", 0.0029, 0.2124, 0.9741], ["O", "4a", 0, 0, 0], ["O", "8f", 0.0026, 0.286, 0.1229], ["O", "8f", 0.0018, 0.3989, 0.875], ["Cl", "4e", 0, 0.9124, 0.25], ["Cl", "8f", 0.1526, 0.2134, 0.6324], ["Cl", "8f", 0.1526, 0.4272, 0.3411], ["Cl", "8f", 0.1573, 0.207, 0.0491]], "relaxed_in": "r²SCAN", "starting_structure": "a calculated one from the Materials Project"}, "values": {"has_imaginary_modes": null, "highest_frequency_cm-1": 955, "optical_frequencies_at_gamma_cm-1": [12, 25, 33, 39, 41, 43, 53, 56, 58, 62, 65, 66, 69, 73, 77, 77, 78, 81, 84, 85, 90, 93, 94, 95, 98, 99, 100, 101, 106, 108, 110, 112, 115, 117, 117, 123, 124, 125, 129, 130, 133, 135, 136, 148, 149, 153, 157, 158, 159, 184, 196, 205, 222, 227, 235, 239, 256, 257, 264, 270, 270, 272, 278, 283, 286, 286, 293, 293, 296, 298, 305, 306, 308, 310, 316, 317, 319, 321, 322, 322, 328, 329, 329, 336, 341, 366, 371, 398, 432, 523, 585, 674, 698, 712, 810, 899, 906, 927, 941], "frequencies_at_zone_boundary_cm-1": {"q = (0, 0, 1/2)": [16, 16, 30, 30, 38, 38, 45, 45, 49, 49, 58, 58, 63, 63, 68, 68, 73, 73, 77, 77, 79, 79, 82, 82, 87, 87, 99, 99, 104, 104, 108, 108, 110, 110, 112, 112, 116, 116, 122, 122, 125, 125, 135, 135, 138, 138, 153, 153, 156, 156, 181, 181, 188, 188, 205, 205, 238, 238, 245, 245, 264, 264, 272, 272, 278, 278, 286, 286, 293, 293, 294, 294, 300, 300, 304, 304, 312, 312, 314, 314, 320, 320, 324, 324, 337, 337, 342, 342, 365, 365, 418, 418, 590, 590, 693, 693, 804, 804, 908, 908, 933, 933], "q = (1, 0, 0)": [18, 23, 26, 31, 41, 48, 49, 52, 56, 59, 60, 61, 63, 66, 67, 73, 75, 75, 78, 79, 81, 82, 84, 89, 93, 94, 95, 99, 99, 102, 102, 103, 108, 110, 111, 114, 115, 117, 120, 121, 123, 125, 130, 132, 134, 138, 149, 150, 153, 157, 159, 160, 184, 196, 205, 223, 227, 236, 239, 258, 260, 263, 270, 271, 277, 280, 286, 286, 289, 290, 293, 297, 300, 303, 304, 306, 307, 308, 314, 316, 319, 320, 322, 324, 329, 330, 341, 366, 371, 398, 403, 432, 523, 585, 674, 698, 713, 812, 898, 914, 930, 945], "q = (1/2, 1/2, 1/2)": [23, 26, 30, 36, 43, 43, 46, 46, 50, 53, 56, 63, 63, 64, 72, 74, 75, 75, 78, 80, 82, 85, 88, 88, 93, 93, 97, 98, 98, 98, 105, 106, 112, 112, 113, 114, 116, 120, 121, 122, 123, 123, 131, 133, 136, 138, 154, 154, 155, 156, 159, 160, 195, 195, 196, 197, 219, 220, 251, 252, 267, 268, 268, 269, 273, 281, 282, 284, 288, 291, 293, 295, 299, 305, 306, 307, 308, 310, 314, 314, 316, 321, 327, 328, 343, 344, 348, 353, 396, 396, 413, 414, 544, 546, 711, 711, 830, 845, 865, 880, 944, 945], "q = (1/2, 1/2, 0)": [23, 25, 34, 37, 38, 39, 46, 47, 48, 52, 56, 58, 59, 65, 66, 69, 75, 75, 77, 78, 82, 85, 85, 90, 90, 93, 95, 96, 99, 101, 103, 109, 110, 110, 111, 113, 115, 116, 118, 123, 124, 127, 131, 132, 134, 136, 152, 154, 154, 155, 158, 177, 186, 191, 198, 222, 228, 235, 246, 248, 256, 266, 271, 272, 276, 276, 283, 283, 285, 289, 294, 297, 298, 302, 305, 306, 306, 312, 313, 313, 318, 324, 327, 332, 336, 341, 353, 376, 377, 392, 404, 417, 520, 623, 667, 741, 812, 843, 865, 893, 925, 955], "q = (1, 0, 1/2)": [27, 27, 36, 36, 43, 43, 51, 51, 55, 55, 61, 61, 64, 64, 73, 73, 74, 74, 76, 76, 80, 80, 85, 85, 88, 88, 100, 100, 106, 106, 107, 107, 109, 109, 113, 113, 115, 115, 119, 119, 121, 121, 128, 128, 133, 133, 154, 154, 156, 156, 180, 180, 188, 188, 202, 202, 232, 232, 244, 244, 265, 265, 277, 277, 283, 283, 284, 284, 292, 292, 292, 292, 298, 298, 301, 301, 307, 307, 309, 309, 317, 317, 321, 321, 340, 340, 365, 365, 371, 371, 418, 418, 586, 586, 687, 687, 781, 781, 906, 906, 935, 935]}, "dispersion_cm-1": {"(ζ, 0, 0)": {"ζ = 0": [0, 0, 0, 12, 33, 39, 41, 43, 45, 53, 56, 58, 62, 65, 67, 69, 74, "…", 810, 899, 906, 927, 941], "ζ = 1/2*": [10, 11, 23, 32, 36, 38, 44, 48, 49, 54, 58, 58, 59, 65, 69, "…", 811, 898, 910, 929, 943], "ζ = 1": [18, 23, 26, 31, 41, 48, 49, 52, 56, 59, 60, 61, 63, 66, 67, "…", 812, 898, 914, 930, 945]}, "(0, ζ, 0)": {"ζ = 0": [0, 0, 0, 12, 25, 33, 39, 41, 45, 53, 56, 58, 62, 65, 66, 69, 73, "…", 818, 899, 909, 929, 941], "ζ = 1/2*": [17, 26, 34, 36, 41, 41, 45, 49, 52, 54, 54, 57, 61, 65, 66, "…", 843, 880, 893, 926, 955], "ζ = 1": [18, 23, 26, 31, 41, 48, 49, 52, 56, 59, 60, 61, 63, 66, 67, "…", 812, 898, 914, 930, 945]}, "(0, 0, ζ)": {"ζ = 0": [0, 0, 0, 12, 25, 33, 39, 41, 43, 54, 56, 58, 62, 65, 66, 69, 73, "…", 810, 906, 908, 927, 941], "ζ = 1/4*": [11, 14, 24, 26, 32, 37, 39, 40, 45, 53, 56, 58, 62, 62, 66, "…", 808, 908, 908, 928, 939], "ζ = 1/2": [16, 16, 30, 30, 38, 38, 45, 45, 49, 49, 58, 58, 63, 63, 68, 68, 73, 73, 77, 77, 79, 79, 82, 82, 87, 87, 99, 99, 104, 104, "…", 590, 590, 693, 693, 804, 804, 908, 908, 933, 933]}}, "density_of_states": {"bin_width_cm-1": 50, "percent_of_modes": [8, 20, 18, 8, 5, 13, 13, 4, 2, 0, 1, 1, 0, 1, 1, 0, 1, 1, 2, 0]}, "mean_frequency_cm-1": 240, "mean_frequency_by_element_cm-1": {"K": 68, "Nb": 241, "O": 420, "Cl": 161}, "debye_temperature_of_the_mean_frequency_K": 461, "widest_gap_cm-1": 87, "branch_groups": [{"branches": 92, "range_cm-1": [0, 432], "kinetic_energy_percent": {"Cl": 46, "O": 23, "Nb": 19, "K": 13}}, {"branches": 8, "range_cm-1": [519, 914], "kinetic_energy_percent": {"O": 90}}, {"branches": 2, "range_cm-1": [925, 955], "kinetic_energy_percent": {"O": 93}}], "zero_point_energy_meV_per_atom": 44.7, "vibrational_free_energy_meV_per_atom": {"50 K": 44, "100 K": 39, "200 K": 20, "298 K": -8, "600 K": -136, "1000 K": -362}, "vibrational_entropy_J_per_K_mol_atoms": {"50 K": 5.0, "100 K": 12.2, "200 K": 23.7, "298 K": 31.9, "600 K": 47.9, "1000 K": 60.3}, "isochoric_heat_capacity_J_per_K_mol_atoms": {"50 K": 7.6, "100 K": 13.6, "200 K": 19.3, "298 K": 21.6, "600 K": 23.9, "1000 K": 24.5}, "isochoric_specific_heat_at_298_K_J_per_g_K": 0.536, "mean_on_site_force_constant_N_per_m": {"K": 14, "Nb": 469, "O": 231, "Cl": 74}, "rms_displacement_along_one_axis_at_298_K_Å": null, "rms_displacement_along_one_axis_at_0_K_Å": null, "rms_displacement_by_axis_at_298_K_Å": null}, "ground_state": {"method": "r²SCAN", "program": "dft", "energy_above_hull_meV_per_atom": 0, "magnetic_order": "none"}, "notes_on_the_results": {"notes": ["No mode is imaginary at the wavevectors that were calculated. Between them the interpolation dips to 5i cm⁻¹ in a few modes, which is probably its own error.", "The optical frequencies at Γ are without the shift of the longitudinal modes, which takes none above the highest.", "The zone's boundary is listed only where a wave doubles the cell. The softest mode there has 49% of its kinetic energy on K, 32% on Cl and 15% on Nb. K moves furthest.", "The displacements are unsettled and may be far off, and the sums at 50 to 200 K are less sure than the rest, since they rest on the longest waves, which the interpolation makes too soft.", "A mode at Γ or on the zone's boundary is too soft, beside the calculation's noise, to be sure of its frequency or that it's real.", "The dispersion's lines are in the reciprocal axes of the conventional cell, and run from Γ up to the wave that doubles the primitive cell. A point with * is interpolated, which is least sure for the lowest branches, and can make a real mode imaginary. At ζ = 0 the longitudinal modes have their shift for that direction. Here the interpolation may well make the lowest modes too soft. Only the lowest and the highest modes are listed, and … stands for the rest."]}, "run_times": {"this_property": ["r²SCAN single point, 242 runs: from 15 s (34 atoms, 32 k-points) to 1.7 min (68 atoms, 16 k-points) on 16 vCPUs, summing to 2.5 h.", "r²SCAN DFPT permittivity and Born charges with their ground state (34 atoms, 3×3×3 k-mesh, further k-points of its own for the field's response): 6 s on one H100 GPU.", "phonopy, phonon spectrum and thermal properties from given force constants (34 atoms): 13 s on 4 vCPUs (AMD EPYC).", "phonopy, phonon density of states from given force constants (34 atoms): 4 s on 4 vCPUs (AMD EPYC).", "phonopy, phonon dispersion from given force constants (34 atoms): 2 s on 4 vCPUs (AMD EPYC).", "Together these used 40 vCPU-hours and 6 s of an H100."]}}